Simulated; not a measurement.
{"formula": "Cs2MnRhS4", "space_group": "C2/c", "property": "relaxed structure and formation energy", "method": {"name": "r²SCAN+rVV10", "program": "dft"}, "notes": ["A learned potential took the relaxation's first steps, and DFT finished it. No distortion of lower symmetry was looked for, except any that an order of spins or orbitals brings, so the crystal may be unstable against one.", "The hull is built from a list of measured and predicted phases of these elements, in the same method. Most of those were relaxed by a learned potential and then loosely by DFT, which in a few left the potential's cell as it was.", "In our tests the cohesive energies of 22 transition metals missed by 0.4 eV per atom on average, and a compound carries its elements' errors in proportion.", "A label such as S1 counts that element's sites, in the structure's order.", "Our list of phases has no other structure of this formula, so none was compared.", "Its gap is called direct or indirect in the zone of the magnetic cell, which is twice as large as the crystal's primitive cell and folds its bands.", "r²SCAN+rVV10 can choose the wrong magnetic order, or give one to a crystal that really has none."], "caution": "Some of these results are doubtful; see the notes after them.", "values": {"formation_energy_eV_per_atom": -0.959, "energy_above_hull_meV_per_atom": 126, "cohesive_energy_eV_per_atom": 3.85, "band_gap_eV": 0.2, "gap_is_direct": false, "least_direct_gap_eV": 0.28, "density_g_per_cm3": 4.13, "volume_Å3_per_atom": 27.76, "magnetic_order": "antiferromagnetic", "kind_of_order_is_decided_in_this_method": true, "net_moment_μB_per_formula_unit": 0.0, "dimensions_of_bonding": 3, "is_polar": false, "nearest_neighbours_Å": {"Mn–S": 2.21, "Rh–S": 2.26, "Cs–S": 3.43}, "neighbours": {"Cs": "9 S at 3.43 to 3.90 Å and 1 Cs at 3.92 Å [1 more S at 4.66 Å]", "Mn": "4 S at 2.21 Å and 2 Rh at 2.68 and 2.71 Å [MnS₄ tetrahedron]", "Rh": "4 S (2 at 2.26 and 2 at 2.29 Å) and 2 Mn at 2.68 and 2.71 Å [RhS₄ tetrahedron, angles 104 to 115°]", "S1": "1 Mn at 2.21 Å, 1 Rh at 2.26 Å (Mn–S–Rh 75°) and 4 Cs at 3.43 to 3.62 Å", "S2": "1 Mn at 2.21 Å, 1 Rh at 2.29 Å (Mn–S–Rh 73°) and 5 Cs at 3.65 to 3.90 Å"}, "lowest_mixture_of_other_formulas": [{"formula": "Cs2MnS2", "space_group": "Ibam", "share_of_atoms": 0.391, "formation_energy_eV_per_atom": -1.367, "structure_is_from": "the Materials Project"}, {"formula": "Rh2S3", "space_group": "Pbcn", "share_of_atoms": 0.312, "formation_energy_eV_per_atom": -0.647, "structure_is_from": "the Materials Project"}, {"formula": "Cs2S3", "space_group": "Cmc2_1", "share_of_atoms": 0.156, "formation_energy_eV_per_atom": -1.021, "structure_is_from": "the Materials Project"}, {"formula": "Cs2Mn3S4", "space_group": "Ibam", "share_of_atoms": 0.141, "formation_energy_eV_per_atom": -1.342, "structure_is_from": "the Materials Project"}], "energy_above_that_mixture_meV_per_atom": 126}, "structure": {"cell": {"a": 14.286, "b": 5.388, "c": 13.034, "beta": 117.7}, "sites": [["Cs", "8f", 0.1783, 0.2345, 0.0967], ["Mn", "4e", 0, 0.4831, 0.25], ["Rh", "4e", 0, 0.9852, 0.25], ["S", "8f", 0.0603, 0.2738, 0.6577], ["S", "8f", 0.1326, 0.246, 0.3694]], "relaxed_in": "r²SCAN+rVV10", "before_relaxation": {"source": "a calculated one from the Alexandria database", "space_group": "Fddd", "origin_choice": 2, "cell": {"a": 5.424, "b": 14.363, "c": 24.387}, "sites": [["Cs", "16g", 0.125, 0.125, 0.4487], ["Mn", "8a", 0.125, 0.125, 0.125], ["Rh", "8b", 0.125, 0.125, 0.625], ["S", "32h", 0.1058, 0.2859, 0.3246]]}}, "notes_on_the_results": {"notes": ["The crystal's relaxation began in space group Fddd with 16 atoms in the primitive cell, and didn't keep that symmetry.", "Through its 4 S, Mn shares edges with 2 Rh. Through its 4 S, Rh shares edges with 2 Mn. That count leaves out Cs.", "The formation energy is relative to bcc Cs, antiferromagnetic δ-Mn (lower in r²SCAN+rVV10 than its usual form), fcc Rh and orthorhombic S₈.", "Against the structure on which the magnetic orders were first compared, the lowest one's relaxation strains the crystal by up to 5.6% and shifts atoms by up to 0.71 Å.", "Calculated moments can open a gap as narrow as this crystal's in one that is really a metal, as r²SCAN's do in TaSe₂, though a real gap may also be wider."], "on_the_method": {"known_error": "On compounds with a large volume per atom in our tests, it missed measured formation enthalpies by 0.06 eV per atom and volumes by 1.7% on average. Its competing phases and elements may have used any of our builds. Put on one zero, their energies agreed within 0.13 meV per atom in nine of ten, but about one magnetic run in fifty ended in another state."}}, "run_times": {"relaxation_and_ground_state": ["The learned potential PET-OMat, first guess at the structure, which DFT may not use (16 atoms): 8 s on 4 vCPUs (Intel Xeon).", "r²SCAN+rVV10 single point (16 atoms, 20 k-points, spin-polarised): 93 s on 4 vCPUs (Intel Xeon).", "r²SCAN+rVV10 single point, 3 runs (16 atoms, spin-polarised, light settings): from 49 s (80 k-points) to 1.8 min (120 k-points) on 16 vCPUs (Intel Xeon), summing to 3.6 min.", "r²SCAN+rVV10 relaxation, 5 runs: from 20 s (16 atoms, 160 k-points, 5 steps) to 6.6 min (32 atoms, 60 k-points, spin-polarised, 7 steps) on 16 vCPUs (Intel Xeon), summing to 11 min.", "r²SCAN+rVV10 single point (16 atoms, 80 k-points, light settings): 23 s on 4 vCPUs (Intel Xeon).", "r²SCAN+rVV10 single point, 16 runs (spin-polarised): from 11 s (16 atoms, 80 k-points, light settings) to 2.6 min (32 atoms, 128 k-points) on 16 vCPUs (Intel Xeon), summing to 14 min.", "r²SCAN+rVV10 single point with band energies, 3 runs (32 atoms, 80 k-points, spin-polarised): from 2.4 min (bands at 30 k-points) to 5.1 min (bands at 117 k-points) on 16 vCPUs (Intel Xeon), summing to 10 min.", "Together these used 11 vCPU-hours."]}}